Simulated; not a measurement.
{"formula": "La2RuCuC", "space_group": "P4/mmm", "property": "relaxed structure and formation energy", "method": {"name": "r²SCAN", "program": "dft", "known_error": "On alloys and other crystals with few anions or none in our tests, it missed measured formation enthalpies by 0.05 eV per atom and volumes by 1.5% on average. Its competing phases and elements may have used any of our builds. Put on one zero, their energies agreed within 0.13 meV per atom in nine of ten, but about one magnetic run in fifty ended in another state."}, "notes": ["A learned potential took the relaxation's first steps, and DFT finished it. No distortion of lower symmetry was looked for, except any that an order of spins or orbitals brings, so the crystal may be unstable against one.", "The hull is built from a list of measured and predicted phases of these elements, in the same method. Most of those were relaxed by a learned potential and then loosely by DFT, which in a few left the potential's cell as it was.", "In our tests the cohesive energies of 22 transition metals missed by 0.4 eV per atom on average, and a compound carries its elements' errors in proportion.", "The states at the Fermi level are averaged over about 0.1 eV.", "Our list of phases has no other structure of this formula, so none was compared."], "values": {"formation_energy_eV_per_atom": -0.216, "energy_above_hull_meV_per_atom": 80, "cohesive_energy_eV_per_atom": 5.35, "band_gap_eV": 0.0, "states_at_fermi_level_per_eV_per_atom": 0.48, "unenhanced_sommerfeld_coefficient_mJ_per_K2_per_mol_of_atoms": 1.13, "density_g_per_cm3": 6.95, "volume_Å3_per_atom": 21.73, "magnetic_order": "none", "dimensions_of_bonding": 3, "is_polar": false, "nearest_neighbours_Å": {"Ru–C": 1.94, "La–C": 2.65, "La–Cu": 3.28}, "neighbours": {"La": "2 C at 2.65 Å (180° apart), 4 Ru at 3.28 Å, 4 Cu at 3.28 Å and 6 La (4 at 3.74 and 2 at 3.87 Å)", "Ru": "2 C at 1.94 Å (180° apart) and 8 La at 3.28 Å", "Cu": "8 La at 3.28 Å", "C": "2 Ru at 1.94 Å (180° apart) and 4 La at 2.65 Å [CRu₂La₄ octahedron]"}, "shortest_distances_of_other_pairs_Å": {"Ru–Cu": 3.74, "Ru–Ru": 3.87, "Cu–Cu": 3.87}, "lowest_mixture_of_other_formulas": [{"formula": "La7Ru4C9", "space_group": "C2/m", "share_of_atoms": 0.444, "formation_energy_eV_per_atom": -0.371, "structure_is_by_analogy": true}, {"formula": "La2Ru", "space_group": "Pnma", "share_of_atoms": 0.28, "formation_energy_eV_per_atom": -0.319, "structure_is_from": "OQMD"}, {"formula": "LaCu5", "space_group": "P6/mmm", "share_of_atoms": 0.24, "formation_energy_eV_per_atom": -0.137, "structure_is_from": "the Materials Project"}, {"formula": "LaRu", "space_group": "P6_3/mmc", "share_of_atoms": 0.036, "formation_energy_eV_per_atom": -0.244, "structure_is_from": "OQMD"}], "energy_above_that_mixture_meV_per_atom": 80}, "structure": {"cell": {"a": 5.295, "c": 3.874}, "sites": [["La", "2e", 0, 0.5, 0.5], ["Ru", "1a", 0, 0, 0], ["Cu", "1c", 0.5, 0.5, 0], ["C", "1b", 0, 0, 0.5]], "relaxed_in": "r²SCAN", "before_relaxation": {"source": "a calculated one from the Alexandria database", "space_group": "P4/mmm", "cell": {"a": 5.285, "c": 3.899}, "sites": [["La", "2e", 0, 0.5, 0.5], ["Ru", "1a", 0, 0, 0], ["Cu", "1c", 0.5, 0.5, 0], ["C", "1b", 0, 0, 0.5]]}}, "notes_on_the_results": {"notes": ["The formation energy is relative to double hcp La, hcp Ru, fcc Cu and graphite.", "No lower state came from starting with parallel spins."]}, "run_times": {"relaxation_and_ground_state": ["The learned potential PET-MAD, first guess at the structure, which DFT may not use (5 atoms): 9 s on 4 vCPUs (AMD EPYC).", "r²SCAN single point, 5 runs (5 atoms): from 7 s (300 k-points, spin-polarised, light settings) to 17 s (784 k-points) on 4 vCPUs, summing to 57 s.", "r²SCAN relaxation (5 atoms, 350 k-points, 5 steps): 18 s on 4 vCPUs (Intel Xeon).", "r²SCAN single point with band energies (5 atoms, 432 k-points, bands at 213 k-points): 27 s on 4 vCPUs (Intel Xeon).", "Together these used 7.4 vCPU-minutes."]}}